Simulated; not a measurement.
{"formula": "Pa3As4", "space_group": "I-43d", "property": "a calculation that gave no result", "of": {"calculation": "the vibrations' shifts with pressure"}, "method": {"name": "the vibrations' shifts with pressure, for the crystal as relaxed in r²SCAN", "program": "dft"}, "notes": ["The remaining notes are on the crystal's structure and ground state.", "Few compounds of Pa have been made, so a missing competing phase is likelier than usual.", "A partly filled 5f shell has several states in r²SCAN, and a calculation can end in one that is up to 0.1 eV per atom above the lowest, with another gap and another ranking of the magnetic orders. In our tests, r²SCAN's volumes for metals with moments on uranium, plutonium or americium ran from 6% too small to 15% too large.", "The ground state's moments on protactinium are the spins alone, without the orbital moments that spin–orbit coupling brings. The real moments on protactinium, and their order, may be quite different, and in many such metals they vanish.", "DFT can miss strong correlation in the 5f bands of protactinium, so the real states at the Fermi level may be quite different.", "r²SCAN can give a metal moments that are too large, or that the real one lacks, and can choose the wrong order."], "caution": "The crystal's structure or ground state is in some doubt; see the notes after the results.", "structure": {"cell": {"a": 8.6}, "sites": [["Pa", "12a", 0.375, 0, 0.25], ["As", "16c", 0.0782, 0.0782, 0.0782]], "relaxed_in": "r²SCAN", "starting_structure": "a calculated one from the Materials Project"}, "ground_state": {"method": "r²SCAN", "program": "dft", "energy_above_hull_meV_per_atom": 0, "magnetic_order": "ferromagnetic"}, "notes_on_the_results": {"notes": ["The force constants of the relaxed, squeezed and stretched cells couldn't all be had. The electrons changed their state as the atoms were moved, so the forces give no frequencies.", "The remaining notes are on the crystal's structure and ground state.", "Spin–orbit coupling takes the ground state's density of states at the Fermi level from 1.31 to 1.59 per eV per atom. So large a change may come from a sharp peak, and is then unreliable."]}, "run_times": {"this_calculation": ["r²SCAN relaxation in a fixed cell, 3 runs (14 atoms, 7×7×7 k-mesh, spin-polarised): from 89 s (1 step) to 2.6 min (3 steps) on 16 vCPUs (AMD EPYC), summing to 5.9 min.", "r²SCAN finite-difference Γ-point phonons with their ground state, stopped by an error (14 atoms, 7×7×7 k-mesh, spin-polarised): 67 min on 16 vCPUs (AMD EPYC).", "Together these used 19 vCPU-hours."]}}